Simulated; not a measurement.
{"formula": "MnFeCoSi", "space_group": "F-43m", "property": "phonon spectrum", "method": {"name": "harmonic phonons by finite displacements in r²SCAN", "program": "The DFT code for the forces and phonopy 4.13 for the interpolation, with our own scripts for the force constants and sums", "known_error": "In our tests on crystals that r²SCAN makes magnetic metals, the highest optical frequency at Γ, without any longitudinal shift, was typically 4% from the measured one and at worst 19% (12 crystals), but it gave a stable ferromagnet (hcp Co) a large imaginary mode in two programs."}, "notes": ["The force constants are from frozen waves at 3 distinct wavevectors, on a superlattice that is at least 7 Å across.", "The electrons are smeared by 0.15 eV, which weakens any anomaly that comes from the Fermi surface.", "On a superlattice under 10 Å across the displacements may be off by 5% or more, since it has few of the long waves on which they rest.", "The sums over the modes are given whether or not the crystal survives to each temperature, and leave out anharmonicity, thermal expansion, the electrons' part and the spins' part.", "The k-points can move a metal's low modes far: in our tests a denser mesh raised one by half in one metal, and made a large imaginary one real in another.", "An instability that the Fermi surface causes between the calculated wavevectors could be missed, as could a weak one to a uniform strain.", "The Debye temperature is that of a Debye spectrum with the same mean frequency, and can lie far from the usual one, which rests on the sound waves.", "The dispersion's lines are in the reciprocal axes of the conventional cell, and run from Γ up to the wave that doubles the primitive cell. A point with * is interpolated, which is least sure for the lowest branches, and can make a real mode imaginary. On a superlattice under 10 Å across, a low mode with * can be off by half or more, as one was in our test of HfVGe.", "The remaining notes are on the crystal's structure and ground state.", "r²SCAN puts the magnetic metals Cr, Fe and Co too low in energy beside many of their compounds, so one that has been made can seem unstable, most of all where that element is among its competing phases.", "r²SCAN can give a metal moments that are too large, or that the real one lacks, and can choose the wrong order."], "structure": {"cell": {"a": 5.563}, "sites": [["Mn", "4a", 0, 0, 0], ["Fe", "4c", 0.25, 0.25, 0.25], ["Co", "4d", 0.75, 0.75, 0.75], ["Si", "4b", 0.5, 0.5, 0.5]], "relaxed_in": "r²SCAN", "starting_structure": "a calculated one from the Materials Cloud three-dimensional crystals database, as copied in the data set Massive Atomic Diversity"}, "values": {"has_imaginary_modes": false, "highest_frequency_cm-1": 371, "optical_frequencies_at_gamma_cm-1": [274, 274, 274, 294, 294, 294, 335, 335, 335], "frequencies_at_zone_boundary_cm-1": {"L": [161, 161, 204, 204, 225, 260, 299, 304, 304, 334, 343, 343], "X": [187, 187, 231, 233, 233, 235, 268, 276, 276, 363, 371, 371]}, "dispersion_cm-1": {"(ζ, 0, 0)": {"ζ = 0": [0, 0, 0, 274, 274, 274, 294, 294, 294, 335, 335, 335], "ζ = 1/4*": [69, 69, 97, 256, 256, 267, 290, 301, 301, 336, 340, 340], "ζ = 1/2*": [135, 135, 181, 228, 228, 251, 273, 302, 302, 346, 353, 353], "ζ = 3/4*": [185, 185, 212, 212, 236, 238, 254, 291, 291, 359, 366, 366], "ζ = 1": [187, 187, 231, 233, 233, 235, 268, 276, 276, 363, 371, 371]}, "(ζ, ζ, 0)": {"ζ = 0": [0, 0, 0, 274, 274, 274, 294, 294, 294, 335, 335, 335], "ζ = 1/4*": [81, 94, 141, 245, 246, 263, 290, 301, 304, 337, 342, 343], "ζ = 1/2*": [142, 166, 215, 220, 243, 245, 277, 289, 305, 342, 352, 354], "ζ = 3/4*": [177, 203, 220, 228, 233, 241, 257, 273, 309, 352, 360, 366], "ζ = 1": [187, 187, 231, 233, 233, 235, 268, 276, 276, 363, 371, 371]}, "(ζ, ζ, ζ)": {"ζ = 0": [0, 0, 0, 274, 274, 274, 294, 294, 294, 335, 335, 335], "ζ = 1/8*": [54, 54, 90, 258, 265, 265, 296, 296, 301, 336, 336, 339], "ζ = 1/4*": [102, 102, 169, 240, 245, 245, 300, 300, 303, 339, 339, 344], "ζ = 3/8*": [141, 141, 218, 220, 220, 243, 300, 303, 303, 340, 341, 341], "ζ = 1/2": [161, 161, 204, 204, 225, 260, 299, 304, 304, 334, 343, 343]}}, "density_of_states": {"bin_width_cm-1": 20, "percent_of_modes": [0, 0, 0, 0, 1, 1, 2, 3, 5, 5, 9, 14, 10, 6, 9, 9, 3, 18, 5]}, "mean_frequency_cm-1": 262, "mean_frequency_by_element_cm-1": {"Mn": 260, "Fe": 240, "Co": 235, "Si": 315}, "debye_temperature_of_the_mean_frequency_K": 503, "widest_gap_cm-1": 10, "branch_groups": [{"branches": 9, "range_cm-1": [0, 324], "kinetic_energy_percent": {"Fe": 30, "Co": 29, "Mn": 29, "Si": 11}}, {"branches": 3, "range_cm-1": [334, 371], "kinetic_energy_percent": {"Si": 66, "Mn": 12, "Co": 12}}], "zero_point_energy_meV_per_atom": 48.8, "vibrational_free_energy_meV_per_atom": {"50 K": 49, "100 K": 48, "200 K": 39, "298 K": 20, "600 K": -76, "1000 K": -261}, "vibrational_entropy_J_per_K_mol_atoms": {"50 K": 0.5, "100 K": 3.9, "200 K": 13.7, "298 K": 21.8, "600 K": 38.0, "1000 K": 50.4}, "isochoric_heat_capacity_J_per_K_mol_atoms": {"50 K": 1.7, "100 K": 9.2, "200 K": 18.6, "298 K": 21.7, "600 K": 24.1, "1000 K": 24.6}, "isochoric_specific_heat_at_298_K_J_per_g_K": 0.439, "mean_on_site_force_constant_N_per_m": {"Mn": 233, "Fe": 201, "Co": 205, "Si": 170}, "rms_displacement_along_one_axis_at_298_K_Å": {"Mn": 0.055, "Fe": 0.057, "Co": 0.057, "Si": 0.062}, "rms_displacement_along_one_axis_at_0_K_Å": {"Mn": 0.036, "Fe": 0.037, "Co": 0.037, "Si": 0.045}}, "ground_state": {"method": "r²SCAN", "program": "dft", "energy_above_hull_meV_per_atom": 71, "magnetic_order": "ferromagnetic"}, "notes_on_the_results": {"notes": ["The zone's boundary is listed only where a wave doubles the cell. The softest mode there has 39% of its kinetic energy on Mn, 31% on Co and 30% on Fe, and moves the atoms mostly across the wavevector. Mn moves furthest.", "The forces are those of its calculated ferromagnetic order at 0 K."]}, "run_times": {"this_property": ["r²SCAN single point (4 atoms, 3,456 k-points, spin-polarised): 20 s on 4 vCPUs (AMD EPYC).", "r²SCAN single point, 11 runs (spin-polarised): from 36 s (4 atoms, 3,456 k-points) to 2.1 min (8 atoms, 1,728 k-points) on 16 vCPUs (AMD EPYC), summing to 16 min.", "phonopy, phonon spectrum and thermal properties from given force constants (4 atoms): 1 s on 4 vCPUs (Intel Xeon).", "phonopy, phonon density of states from given force constants (4 atoms): 1 s on 4 vCPUs (Intel Xeon).", "phonopy, phonon dispersion from given force constants (4 atoms): 1 s on 4 vCPUs (Intel Xeon).", "Together these used 4.2 vCPU-hours."]}}